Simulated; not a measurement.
{"material": "amorphous SiO₂/largely crystalline HfO₂ with an oxide layer of 50% Ba and 50% Mg, at 10.9×10¹⁴ cations/cm²", "family": "thinner and thicker dipole layers between amorphous silica and largely crystalline hafnia", "design": {"dopant": "Ba", "codopant": "Mg", "share": 50, "cations": 12}, "added_cations_1e14_per_cm2": {"Ba": 5.44, "Mg": 5.44}, "method": "Learned potentials made this structure. NEP89 quenched the two films, and PET-MAD relaxed them, and then, with every mass set to 25 u, melted the middle of the stack at 5000 K, held it at 3200 K for 4.5 ps, cooled it to 1400 K in 9 ps and then to 100 K, and relaxed it. r²SCAN at 500 eV (PAW, Γ point, dipole correction) then relaxed it for up to 12 steps, towards 0.12 eV/Å. Atoms tagged 0 stayed where the potentials put them, and those tagged 2 moved as one body. The undoped stacks' and crystalline oxides' values were calculated beforehand in the DFT code, with the same PAW files. A threshold shift is the vacuum step of a blank, which is the same stack with a layer of HfO₂, less this stack's. The blank's layer has as many cations as this one. What HSE06 adds to the blank is taken from a blank with eight. No cell was tested for whether bonds still join the silica to the hafnia.", "check_against_measurements": "At this dose the method failed its check. With La, Al and Y, mean shifts from the blank were 0.37 V off, where predicting no shift gives 0.29, though the three came out in the measured order. From the stack with no layer, which wasn't the check's zero, they were 0.20 V off. The measured values were interpolated or scaled from other doses, and the other elements and quantities are unchecked at this one. No measured shift was compared for Ba. Measured with Mg alone, in other stacks: −0.2 V (Ritzenthaler et al., ICICDT 2015) and −0.5 V (Sato et al., VLSI Symposium 2008), both at unknown doses.", "limits": "There is no silicon channel, gate metal or fixed charge, and the layer was put at the interface by hand. The potentials have no explicit long-range electrostatics. PET-MAD's energies favour large dipoles more than r²SCAN's do, so it probably exaggerates differences between layers. The slab's free faces can set its gap. The melt's height is fixed by an assumed volume for each oxide, which the added thickness mostly repeats.", "note": "This is one small glass. Its step scatters from glass to glass by 0.6 to 1.2 V, depending on the layer, so only the mean of many is a prediction. A state's shares are as the DFT code divides it among the atoms, and another division would give other shares.", "zero_of_the_shifts": "The blank only adds HfO₂ to HfO₂, which should shift nothing, yet its vacuum step lies 0.41 ± 0.05 V from that of the stack with no layer, for an unknown cause. So the zero of these shifts is unsure by about that much, and those from the blank were mostly more negative than the measured ones.", "threshold_shift_of_all_cells_V": {"mean": -1.386, "standard_error": 0.094, "cells": 127, "mean_from_the_stack_with_no_layer": -0.976}, "r2SCAN": {"vacuum_step_hafnia_less_silica_eV": -0.527, "slab_gap_eV": 4.186, "highest_filled_state_shares": {"Si": 0.0, "O": 0.93, "Hf": 0.05, "Ba": 0.02, "Mg": 0.0}, "lowest_empty_state_shares": {"Si": 0.02, "O": 0.54, "Hf": 0.34, "Ba": 0.07, "Mg": 0.03}, "threshold_shift_V": -0.977, "largest_force_left_eV_per_angstrom": 0.11, "dopants": {"Ba": {"effective_coordination_number": 6.47, "oxygen_bond_angstrom": 2.762, "share_of_its_oxygens_on_Si": 0.5, "share_of_its_oxygens_on_Hf": 0.5}, "Mg": {"effective_coordination_number": 4.19, "oxygen_bond_angstrom": 2.001, "share_of_its_oxygens_on_Si": 0.54, "share_of_its_oxygens_on_Hf": 0.5}}, "Si_O_Si_bridges": 41, "oxygens_on_one_Si": 14, "O_O_bonds": 0}, "structure_from_the_learned_potentials": {"cell_angstrom": [10.5, 10.5, 30.0], "elements": "Si O Si O O O O O O Si O O Si O O O Si O O O Si O O O Si O O O O O Si O Si Si Si Si Si Si O O O O O Si Si O O O Si O O Si O Si Si O O Si O Si O O O O Si O O O O O Si O O Hf O O O O O O O O Hf Hf O Hf O O Hf O O O O O O O O O Hf Hf Hf Hf Hf Hf Hf O Hf O O O O O Hf Hf Hf Hf O O O Hf O O O Hf O O O Hf O O O O O Hf Hf O O O O Hf O Hf O O Ba Mg O O O Ba O Ba O O Ba Mg Mg O Mg O O Mg Ba O O Mg O Ba", "tags": "001010011000010001111111000001010000111000110110110101100110010001101110211221221112112121212112221212111221111211212211222211222212122112121221111111111111111111111111", "positions_angstrom": [[4.132, 8.754, 5.987], [2.688, 8.373, 5.285], [8.509, 6.835, 11.597], [7.721, 10.191, 6.348], [1.43, 1.885, 10.631], [3.812, 10.216, 6.594], [1.936, 1.716, 6.105], [3.954, 2.862, 10.235], [5.806, 9.427, 9.988], [5.612, 3.394, 6.698], [0.353, 2.418, 8.195], [10.269, 0.332, 6.701], [8.254, 7.881, 8.522], [9.481, 2.931, 10.372], [8.756, 3.938, 7.957], [3.432, 5.638, 8.405], [9.342, 2.672, 8.788], [3.509, 0.394, 10.721], [5.7, 7.206, 11.312], [6.718, 2.475, 10.561], [4.81, 8.437, 10.691], [5.444, 4.763, 10.618], [1.33, 1.323, 14.921], [1.444, 6.426, 10.107], [0.407, 1.832, 6.656], [3.043, 1.366, 8.374], [9.001, 9.326, 8.505], [4.945, 4.82, 6.275], [0.233, 7.231, 5.606], [10.019, 6.257, 11.818], [9.237, 6.753, 6.045], [3.555, 7.867, 9.83], [8.638, 3.799, 6.33], [2.546, 6.866, 9.03], [3.883, 5.871, 6.85], [1.753, 7.31, 6.132], [1.095, 5.849, 11.58], [3.645, 0.045, 12.285], [4.292, 9.048, 12.185], [9.83, 2.774, 5.829], [2.514, 5.866, 5.955], [5.71, 3.415, 8.303], [7.028, 0.243, 13.46], [1.253, 10.405, 14.181], [7.04, 8.724, 6.129], [4.499, 9.559, 15.805], [8.251, 7.971, 12.664], [8.46, 1.379, 8.31], [5.496, 3.296, 9.921], [4.568, 1.064, 13.152], [4.424, 7.41, 6.875], [0.361, 2.866, 11.369], [5.634, 8.903, 5.324], [5.852, 5.698, 11.833], [6.032, 1.468, 13.889], [9.16, 6.843, 7.668], [8.917, 5.226, 5.617], [2.924, 1.668, 9.954], [8.247, 7.368, 10.054], [3.354, 1.25, 6.806], [6.888, 8.104, 7.65], [1.948, 6.268, 12.864], [7.098, 3.296, 6.033], [4.581, 2.198, 6.294], [8.854, 0.055, 7.46], [1.989, 9.183, 15.012], [3.33, 7.077, 15.735], [1.863, 7.658, 7.752], [6.674, 2.874, 13.398], [7.548, 5.467, 11.919], [3.17, 8.694, 16.062], [8.114, 7.74, 5.382], [9.147, 1.527, 24.661], [8.462, 1.81, 17.386], [1.217, 6.197, 17.63], [6.338, 1.524, 24.711], [9.148, 5.029, 24.658], [6.78, 1.03, 18.159], [1.408, 3.276, 22.899], [3.904, 8.525, 24.662], [7.62, 8.517, 21.065], [6.509, 7.005, 16.478], [1.06, 8.122, 18.417], [10.442, 10.274, 24.288], [8.837, 1.754, 15.478], [5.758, 6.745, 18.308], [3.898, 1.532, 24.657], [8.012, 4.947, 21.074], [7.776, 1.526, 23.188], [7.924, 1.36, 20.763], [3.939, 6.775, 22.702], [10.255, 8.589, 17.108], [9.154, 8.527, 24.662], [5.758, 1.552, 15.501], [10.428, 4.333, 19.488], [3.895, 5.029, 24.662], [6.337, 5.025, 24.712], [3.933, 3.282, 22.702], [3.069, 5.287, 17.241], [5.192, 6.776, 24.288], [8.255, 8.134, 17.315], [2.527, 5.027, 23.186], [1.567, 3.381, 20.116], [8.663, 6.828, 20.582], [3.646, 6.587, 20.622], [6.658, 3.276, 22.898], [10.445, 6.776, 24.283], [4.93, 0.204, 19.922], [10.102, 1.459, 18.367], [3.613, 6.909, 18.643], [0.166, 2.071, 20.836], [9.184, 3.275, 22.704], [9.944, 4.962, 17.478], [3.164, 10.352, 20.567], [7.775, 5.026, 23.188], [6.902, 10.15, 19.828], [9.187, 10.274, 22.704], [1.089, 5.026, 24.709], [8.241, 3.72, 17.697], [10.027, 0.402, 20.014], [1.088, 1.525, 24.715], [6.344, 8.527, 24.713], [6.662, 10.275, 22.896], [5.188, 3.276, 24.286], [5.461, 6.043, 20.302], [7.788, 6.658, 18.803], [6.663, 6.777, 22.901], [5.195, 10.274, 24.286], [1.412, 10.276, 22.9], [3.938, 10.273, 22.705], [2.592, 3.603, 18.404], [9.188, 6.777, 22.702], [2.568, 4.949, 21.003], [2.531, 8.527, 23.188], [2.524, 1.526, 23.188], [2.62, 9.099, 17.524], [10.406, 7.373, 19.905], [1.414, 6.778, 22.894], [2.721, 1.726, 20.988], [10.438, 3.275, 24.288], [1.28, 9.985, 19.673], [7.78, 8.526, 23.189], [1.095, 8.524, 24.711], [2.889, 8.415, 21.064], [6.068, 8.205, 14.147], [3.369, 5.736, 14.111], [9.041, 6.392, 16.428], [3.354, 4.38, 15.528], [5.056, 4.911, 17.722], [3.244, 1.838, 16.377], [2.14, 10.493, 12.825], [6.538, 4.446, 15.573], [10.262, 9.902, 13.892], [8.7, 9.699, 18.952], [7.703, 10.433, 10.967], [9.13, 3.338, 20.715], [6.029, 10.32, 16.748], [7.702, 9.51, 15.98], [7.891, 3.299, 11.942], [1.156, 4.247, 11.421], [10.013, 2.634, 12.722], [10.408, 2.625, 14.713], [5.612, 3.331, 20.171], [5.182, 5.613, 13.289], [0.188, 4.025, 16.007], [8.602, 0.052, 14.604], [6.259, 8.818, 18.362], [0.038, 7.337, 14.545]]}, "structure_after_r2SCAN": {"cell_angstrom": [10.5, 10.5, 30.0], "elements": "Si O Si O O O O O O Si O O Si O O O Si O O O Si O O O Si O O O O O Si O Si Si Si Si Si Si O O O O O Si Si O O O Si O O Si O Si Si O O Si O Si O O O O Si O O O O O Si O O Hf O O O O O O O O Hf Hf O Hf O O Hf O O O O O O O O O Hf Hf Hf Hf Hf Hf Hf O Hf O O O O O Hf Hf Hf Hf O O O Hf O O O Hf O O O Hf O O O O O Hf Hf O O O O Hf O Hf O O Ba Mg O O O Ba O Ba O O Ba Mg Mg O Mg O O Mg Ba O O Mg O Ba", "tags": "001010011000010001111111000001010000111000110110110101100110010001101110211221221112112121212112221212111221111211212211222211222212122112121221111111111111111111111111", "positions_angstrom": [[4.132, 8.754, 5.987], [2.688, 8.373, 5.285], [8.477, 6.8, 11.572], [7.721, 10.191, 6.348], [1.417, 1.854, 10.607], [3.812, 10.216, 6.594], [1.936, 1.716, 6.105], [3.955, 2.834, 10.245], [5.829, 9.421, 10.01], [5.612, 3.394, 6.698], [0.353, 2.418, 8.195], [10.269, 0.332, 6.701], [8.254, 7.881, 8.522], [9.474, 2.918, 10.366], [8.756, 3.938, 7.957], [3.432, 5.638, 8.405], [9.342, 2.672, 8.788], [3.491, 0.352, 10.674], [5.669, 7.189, 11.292], [6.723, 2.453, 10.528], [4.802, 8.442, 10.685], [5.424, 4.753, 10.569], [1.239, 1.23, 14.894], [1.416, 6.429, 10.071], [0.407, 1.832, 6.656], [3.043, 1.366, 8.374], [9.001, 9.326, 8.505], [4.945, 4.82, 6.275], [0.233, 7.231, 5.606], [9.969, 6.176, 11.75], [9.237, 6.753, 6.045], [3.553, 7.87, 9.815], [8.638, 3.799, 6.33], [2.546, 6.866, 9.03], [3.883, 5.871, 6.85], [1.753, 7.31, 6.132], [1.055, 5.82, 11.526], [3.598, 0.032, 12.248], [4.239, 9.032, 12.165], [9.83, 2.774, 5.829], [2.514, 5.866, 5.955], [5.71, 3.415, 8.303], [6.958, 0.231, 13.363], [1.165, 10.352, 14.079], [7.04, 8.724, 6.129], [4.394, 9.55, 15.633], [8.245, 7.935, 12.643], [8.46, 1.379, 8.31], [5.491, 3.272, 9.912], [4.499, 1.086, 13.087], [4.424, 7.41, 6.875], [0.361, 2.844, 11.348], [5.634, 8.903, 5.324], [5.815, 5.675, 11.795], [5.975, 1.462, 13.805], [9.16, 6.843, 7.668], [8.917, 5.226, 5.617], [2.919, 1.65, 9.949], [8.223, 7.355, 10.04], [3.354, 1.25, 6.806], [6.888, 8.104, 7.65], [1.889, 6.253, 12.808], [7.098, 3.296, 6.033], [4.581, 2.198, 6.294], [8.854, 0.055, 7.46], [1.892, 9.085, 14.84], [3.271, 7.047, 15.627], [1.863, 7.658, 7.752], [6.62, 2.867, 13.324], [7.506, 5.45, 11.887], [3.079, 8.664, 15.908], [8.114, 7.74, 5.382], [9.004, 1.556, 24.506], [8.339, 1.784, 17.274], [1.093, 6.2, 17.465], [6.195, 1.554, 24.557], [9.005, 5.058, 24.504], [6.637, 1.043, 18.037], [1.265, 3.305, 22.745], [3.76, 8.554, 24.508], [7.491, 8.544, 20.907], [6.387, 6.99, 16.362], [0.962, 8.124, 18.268], [10.299, 10.303, 24.133], [8.762, 1.706, 15.383], [5.602, 6.795, 18.177], [3.755, 1.561, 24.502], [7.859, 4.956, 20.916], [7.632, 1.556, 23.034], [7.768, 1.392, 20.632], [3.796, 6.804, 22.548], [10.156, 8.593, 16.966], [9.01, 8.557, 24.507], [5.696, 1.542, 15.41], [10.306, 4.353, 19.369], [3.752, 5.058, 24.508], [6.194, 5.054, 24.558], [3.79, 3.312, 22.548], [2.942, 5.257, 17.133], [5.049, 6.805, 24.133], [8.154, 8.134, 17.215], [2.383, 5.056, 23.032], [1.437, 3.385, 19.998], [8.521, 6.841, 20.442], [3.49, 6.616, 20.483], [6.515, 3.305, 22.744], [10.302, 6.805, 24.129], [4.782, 0.188, 19.77], [9.983, 1.491, 18.257], [3.437, 6.92, 18.508], [0.027, 2.07, 20.716], [9.041, 3.304, 22.55], [9.83, 4.949, 17.36], [3.021, 10.373, 20.423], [7.632, 5.056, 23.033], [6.765, 10.186, 19.697], [9.044, 10.304, 22.549], [0.945, 5.056, 24.555], [8.13, 3.702, 17.562], [9.909, 0.405, 19.89], [0.944, 1.554, 24.561], [6.201, 8.557, 24.559], [6.518, 10.304, 22.741], [5.044, 3.306, 24.131], [5.314, 6.118, 20.173], [7.625, 6.679, 18.679], [6.52, 6.806, 22.747], [5.052, 10.304, 24.132], [1.268, 10.306, 22.745], [3.794, 10.302, 22.55], [2.46, 3.582, 18.287], [9.044, 6.807, 22.547], [2.422, 4.974, 20.85], [2.387, 8.556, 23.033], [2.381, 1.556, 23.034], [2.516, 9.106, 17.354], [10.238, 7.418, 19.72], [1.271, 6.807, 22.739], [2.589, 1.751, 20.832], [10.295, 3.304, 24.134], [1.156, 10.006, 19.502], [7.636, 8.556, 23.034], [0.951, 8.554, 24.556], [2.734, 8.439, 20.914], [6.004, 8.162, 14.077], [3.311, 5.702, 14.036], [8.924, 6.382, 16.331], [3.248, 4.333, 15.432], [4.92, 4.924, 17.629], [3.18, 1.798, 16.29], [2.079, 10.518, 12.747], [6.413, 4.42, 15.514], [10.176, 9.871, 13.742], [8.562, 9.749, 18.791], [7.779, 10.4, 10.965], [8.99, 3.341, 20.565], [5.914, 10.299, 16.632], [7.584, 9.478, 15.863], [7.876, 3.288, 11.916], [1.153, 4.224, 11.344], [10.017, 2.61, 12.696], [10.354, 2.567, 14.68], [5.49, 3.397, 20.046], [5.128, 5.572, 13.236], [0.092, 4.042, 15.884], [8.531, 0.004, 14.519], [6.128, 8.845, 18.223], [-0.042, 7.266, 14.476]]}, "run_times": ["melt and quench of 2 cells with the learned potential PET-MAD, 64 runs (168 atoms): 2,081 to 5,093 s each on 4 vCPUs (AMD EPYC, Intel Xeon).", "r²SCAN relaxation, 127 runs (168 atoms): 87 to 958 s each on 16 vCPUs (AMD EPYC, Intel Xeon).", "HSE06 single point, 4 runs (168 atoms): 447 to 773 s each on 16 vCPUs (AMD EPYC, Intel Xeon)."]}